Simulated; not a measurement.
{"material": "A free film of tetragonal (P4₂/nmc) HfO2 with (001) faces, 6 layers of cations thick, at its crystal's own lattice, with 4 × (H2O taken up) on each face of the cell", "series": ["A free film of tetragonal (P4₂/nmc) HfO2 with (001) faces, 6 layers of cations thick, at its crystal's own lattice, with both faces ended alike. What changes is the ending.", "A free film of HfO2 with faces that come from the fluorite cube's {100}, 6 layers of cations thick, at its crystal's own lattice, with 4 × (H2O taken up) on each face of the cell. What changes is the phase and its face.", "A free film of tetragonal (P4₂/nmc) HfO2 with (001) faces, 6 layers of cations thick, at its crystal's own lattice, with n × (H2O taken up) on each face of the cell. What changes is the number n.", "A free film of a compound in the phase tetragonal (P4₂/nmc) with (001) faces, 6 layers of cations thick, at its crystal's own lattice, with 4 × (H2O taken up) on each face of the cell. What changes is the compound."], "method": "Plane-wave PAW DFT in VASP 6.6.1, with static nuclei and a 600 eV cutoff, on a neutral periodic film of Hf12O32H16 with 14 Å of vacuum and a dipole correction. It was cut from the crystal's r²SCAN+rVV10 structure (indexed on a cell of 3.565, 3.565 and 5.157 Å at 90.0°, 90.0° and 90.0°), with a face of 5.042 × 5.042 Å at 90.0°. Energies are on a 2×2 k-mesh that is shifted off Γ. Levels are on a 2×2 one with Γ, which can miss a band's edge, and so are HSE06's energies, as differences from r²SCAN+rVV10's. One-shot HSE06 is HSE06's energy and levels on r²SCAN+rVV10's orbitals, without self-consistency. There is no vibrational energy, substrate or electrode. The learned potential PET-MAD, with an electrostatic term of ours, relaxed 733 arrangements of a face on 1 cut of the crystal, with the inside held, and then 83 whole films. It also relaxed 3 starts made from the forms that like films take at another thickness or strain, in a smaller cell or in a like compound. This film comes from such a start. With steps from PET-MAD, r²SCAN+rVV10 relaxed 5 structures, and this is the lowest that keeps the phase. The others ended +0.00, -0.71, -1.42 and -1.60 eV from it. One that only DFT keeps may have little or no barrier against leaving its phase. No larger cell was searched, and no other phase unless this film or a like one fell into it. Every atom was free, with no symmetry. The other functionals' values are single points on that structure and on its crystal's. By our own marks, a film keeps its phase if at most a twentieth of its middle layers' bonds break, as few are new, and as vectors they lie within 0.3 Å of the crystal's on average, and keep 40% of the differences between their lengths. A bond that moves by over 1.2 Å counts as broken.", "known_errors": ["r²SCAN+rVV10's adsorption energies of water, with no vibrations, against 10 heats measured on oxides' powders: 39% off on average (our mark is 25%), and 10 are too large in size; the changes between them are 59% off (mark 50%), and 26 of 33 go the right way. This missed our marks.", "r²SCAN+rVV10's adsorption energies of water and ammonia, with no vibrations, against 6 from thermal desorption off single faces of TiO2 and MgO: 24% off on average (our mark is 25%), and 5 are too large in size; the changes between them are 40% off (mark 50%), and 6 of 6 go the right way. This met our marks.", "r²SCAN+rVV10's surface energies with water, against 7 measured on powders: 62% off on average (our mark is 25%), and 0 are too large in size; the changes between them are 92% off (mark 50%), and 13 of 17 go the right way. This missed our marks.", "The crystals' ionisation energies in HSE06, one-shot or self-consistent, against 9 from photoemission on oxides and GaN: 7% off on average (our mark is 10%), and 3 are too large in size; the changes between them are 71% off (mark 50%), and 24 of 27 go the right way. This missed our marks.", "A search with twice the effort, from another seed, found a lower form, by over 0.02 J/m², in 3 of 34 films with an ending or moved ions that keep their phase. The largest gain was 0.09 J/m², or 8% of their mean surface energy.", "The records give the forms so found, but a film with no such start may have missed as much.", "With hydrogen on the faces, the levels depend on which of several nearly tied arrangements is lowest. In 33 of our first 94 watered films with several forms, those within 0.1 eV of each other differed by over 0.5 eV in the vacuum's step, and by up to 1.9 eV, or 30% of an ionisation energy.", "In PBEsol, Quantum ESPRESSO's energies for each area differ from VASP's by 1.1% on average, in 82 of our bare films.", "On average over the 348 of our bare HfO2 films that had both, one-shot HSE06 differs from self-consistent HSE06 by 0.3% in the energy for each area, +0.05 eV (+0.6%) in the ionisation energy and +0.13 eV (+2.5%) in the gap.", "Another code, our DFT code, with its own PAW files, puts the polar, antipolar and tetragonal crystals' r²SCAN+rVV10 energies over the monoclinic's within 2.1 meV per cation of VASP's, and within 3.5%."], "doubts": ["Some of these results are doubtful; see the notes after them."], "thickness_at_the_crystal's_density_nm": 1.55, "r²SCAN+rVV10_phase": "Of the 48 bonds that its middle has as cut, it has broken 0, and it has made 0 new. As vectors they lie 0.02 Å from the crystal's, and have 98% of the differences between their lengths. The coordination there is 6.8. So it keeps its phase. It is only metastable, as another film that was found lies 1.60 eV a cell (134 meV per cation) lower in r²SCAN+rVV10, at the same lattice. Of the 48 bonds that that one's middle has as cut, it has broken 6, and it has made 0 new. As vectors they lie 0.55 Å from the crystal's, and have 118% of the differences between their lengths. The coordination there is 6.8. So it has left its phase, as it was cut. Of the compound's crystals that we calculated, each turned and strained to fit, the nearest to its middle is polar orthorhombic (Pca2₁), with the atoms a root-mean-square 0.01 Å off, and the next is rhombohedral (R3), at 0.28 Å.", "energies": {"about": "The film's energy over that of its crystal and the gases, for the area of its two faces, so it's their mean. The cell takes up 8 H2O, as free molecules at 0 K.", "surface_energy_J_per_m2": {"r²SCAN+rVV10": -0.897, "r²SCAN": -0.778, "PBEsol": -0.993, "LDA": -1.781, "one-shot HSE06": -0.451, "HSE06": -0.466}, "the_compound's_usual_phase": "monoclinic (P2₁/c)", "the_film's_energy_over_that_phase's_crystal_and_the_gases_meV_per_cation": {"r²SCAN+rVV10": -109.5, "r²SCAN": -58.4, "PBEsol": -127.9, "LDA": -356.4, "one-shot HSE06": 36.2, "HSE06": 31.5}, "its_own_crystal's_part_of_that_meV_per_cation": {"r²SCAN+rVV10": 127.8, "r²SCAN": 147.5, "PBEsol": 134.8, "LDA": 114.6, "one-shot HSE06": 155.5, "HSE06": 154.7}, "coverage": "15.73 × (H2O taken up) per nm²", "energy_of_the_change_from_the_bare_film_eV": {"for": "each (H2O taken up)", "r²SCAN+rVV10": -1.06, "r²SCAN": -0.898, "PBEsol": -0.967, "LDA": -1.4, "one-shot HSE06": -0.708, "HSE06": -0.712, "methods_agree_on_the_sign": "yes"}}, "r²SCAN+rVV10_stress": {"about": "The film's stress beyond its crystal's, as the mean of its two faces. It's positive where a face would shrink, and x is along the cell's first axis.", "surface_stress_N_per_m": {"xx": -1.09, "yy": -1.06, "xy": -1.42}}, "levels_eV": {"the_top's_vacuum_over_the_bottom's": {"r²SCAN+rVV10": 0.01, "r²SCAN": 0.01, "PBEsol": 0.01, "LDA": 0.01, "HSE06": 0.01}, "about_the_edges": "Against the vacuum beside each face. The film's own edges are its last filled and first empty levels, wherever in the film they lie. The crystal's edges are those of the bulk, placed by the mean potential at the middle layers' cations, so they leave out surface states and confinement.", "the_film's_own_edges": {"r²SCAN+rVV10": {"top": {"ionisation_energy": 7.42, "electron_affinity": 2.39}, "bottom": {"ionisation_energy": 7.41, "electron_affinity": 2.38}, "gap": 5.03}, "one-shot HSE06": {"top": {"ionisation_energy": 8.18, "electron_affinity": 1.89}, "bottom": {"ionisation_energy": 8.17, "electron_affinity": 1.87}, "gap": 6.29}, "HSE06": {"top": {"ionisation_energy": 8.19, "electron_affinity": 2.0}, "bottom": {"ionisation_energy": 8.17, "electron_affinity": 1.99}, "gap": 6.18}}, "the_crystal's_edges": {"r²SCAN+rVV10": {"top": {"ionisation_energy": 7.54, "electron_affinity": 2.37}, "bottom": {"ionisation_energy": 7.53, "electron_affinity": 2.36}, "gap": 5.17}, "one-shot HSE06": {"top": {"ionisation_energy": 8.26, "electron_affinity": 1.91}, "bottom": {"ionisation_energy": 8.25, "electron_affinity": 1.9}, "gap": 6.35}, "HSE06": {"top": {"ionisation_energy": 8.29, "electron_affinity": 2.04}, "bottom": {"ionisation_energy": 8.28, "electron_affinity": 2.03}, "gap": 6.25}}, "change_in_the_crystal's_ionisation_energy_from_the_bare_film_as_the_faces'_mean": {"r²SCAN+rVV10": -0.77, "one-shot HSE06": -0.77, "HSE06": -0.76, "methods_agree_on_the_sign": "yes"}}, "r²SCAN+rVV10_structure": {"about": "Coordinations are Hoppe's effective ones, with their weighted bond lengths. An anion's charge is Bader's, with its hydrogens'. A face's anions are those down to 1.2 Å under its outer layer of cations.", "space_group_within_0.05_A": "P1", "its_cut_leaves_two_like_faces": true, "the_crystal": {"coordination": 6.8, "bond_A": 2.143, "bader_charge_e": 2.67, "anions": ["8 O on 4 cations at 2.21 Å, -1.33 e"]}, "layers_of_cations_from_the_top": {"coordination": [6.7, 6.8, 6.8, 6.8, 6.8, 6.7], "bond_A": [2.148, 2.144, 2.145, 2.144, 2.144, 2.148], "bader_charge_e": [2.67, 2.67, 2.67, 2.67, 2.67, 2.67]}, "spacings_between_them_A": [2.572, 2.577, 2.577, 2.577, 2.573], "their_changes_from_the_crystal's_percent": [-0.3, -0.1, -0.1, 0.0, -0.2], "each_face's_anions_and_any_foreign_ones_inside": {"top": ["1 O on 2 cations at 2.02 Å, -1.27 e", "2 O on 4 cations at 2.21 Å, -1.33 e", "2 OH on 2 cations at 2.23 Å, -0.69 e", "2 OH2 on 0 cations, -0.00 e", "1 OH2 on 2 cations at 2.43 Å, -0.02 e"], "bottom": ["1 O on 2 cations at 2.02 Å, -1.27 e", "2 O on 4 cations at 2.21 Å, -1.33 e", "2 OH on 2 cations at 2.23 Å, -0.69 e", "2 OH2 on 0 cations, -0.00 e", "1 OH2 on 2 cations at 2.43 Å, -0.02 e"]}, "cell_A": [[5.042, 0.0, 0.0], [0.0, 5.042, 0.0], [0.0, 0.0, 34.8]], "fractional_positions": {"H": "0.5378 0.0691 0.7995; 0.4701 0.5551 0.7940; 0.6517 0.2180 0.7647; 0.3463 0.7511 0.7631; 0.7165 0.7043 0.7535; 0.2309 0.2583 0.7496; 0.9528 0.5233 0.7321; 0.5239 0.0296 0.7136; 0.5276 0.5272 0.2864; 0.0214 0.9556 0.2677; 0.7569 0.2349 0.2504; 0.2019 0.7195 0.2463; 0.2491 0.3481 0.2368; 0.7158 0.6527 0.2351; 0.0529 0.4705 0.2058; 0.5662 0.5367 0.2005", "O": "0.5858 0.2468 0.7909; 0.4588 0.7424 0.7861; 0.8061 0.6644 0.7286; 0.1613 0.3173 0.7252; 0.6659 0.1708 0.7132; 0.3043 0.8103 0.7126; 0.7440 0.7577 0.6561; 0.2462 0.2452 0.6541; 0.7460 0.2608 0.6412; 0.2450 0.7433 0.6408; 0.7451 0.7503 0.5814; 0.2491 0.2479 0.5809; 0.7487 0.2496 0.5671; 0.2453 0.7479 0.5668; 0.7477 0.7482 0.5072; 0.2471 0.2509 0.5070; 0.7478 0.2485 0.4930; 0.2470 0.7509 0.4927; 0.2459 0.2477 0.4332; 0.7482 0.7521 0.4330; 0.7464 0.2528 0.4191; 0.2485 0.7476 0.4185; 0.2415 0.2487 0.3592; 0.7584 0.7494 0.3588; 0.7435 0.2493 0.3459; 0.2551 0.7479 0.3438; 0.3085 0.3074 0.2874; 0.6689 0.6691 0.2868; 0.8157 0.1646 0.2748; 0.1624 0.8088 0.2711; 0.2403 0.4594 0.2136; 0.7442 0.5836 0.2091", "Hf": "0.0066 0.0003 0.6856; 0.4835 0.5064 0.6843; 0.5004 0.0020 0.6119; 0.9962 0.4976 0.6102; 0.4969 0.4994 0.5371; 0.9982 0.9991 0.5369; 0.4971 0.0010 0.4630; 0.9970 0.4989 0.4629; 0.9961 0.9993 0.3898; 0.5003 0.5034 0.3880; 0.0047 0.4866 0.3156; 0.4988 0.0098 0.3143"}}, "notes_on_the_results": {"doubts": ["Any faces with which it leaves its phase are passed over, so its faces needn't be those that it has at other thicknesses.", "The bare film that its change counts from is only metastable, 0.19 J/m² over one that has left the phase, in r²SCAN+rVV10.", "No barrier towards the lower film was calculated, so this one may only rest on a shoulder on the way there.", "Some of its molecules are on no cation, and can turn at little cost, so its levels and the vacuum's step are those of just one of many nearly tied arrangements."]}, "run_times": ["a crystal's r²SCAN+rVV10 relaxation in VASP, with steps from PET-MAD, 6 runs (12 atoms): 264 to 519 s each on 8 vCPUs (AMD EPYC).", "a search of the faces with the learned potential PET-MAD, 5 runs (36 to 60 atoms): 180 to 855 s each on 16 vCPUs (AMD EPYC, Intel Xeon).", "a film's r²SCAN+rVV10 relaxation in VASP, with steps from PET-MAD, 8 runs (36 to 60 atoms): 348 to 2,184 s each on 16 vCPUs (AMD EPYC, Intel Xeon).", "relaxations with the learned potential PET-MAD, 4 runs (36 to 60 atoms): 40 to 122 s each on 8 vCPUs (AMD EPYC, Intel Xeon).", "a film's single points in VASP, in r²SCAN+rVV10, r²SCAN, PBEsol and the LDA, with Bader's charges by critic2, 2 runs (36 to 60 atoms): 533 to 1,171 s each on 16 vCPUs (AMD EPYC).", "a film's one-shot HSE06 single point in VASP, after one in r²SCAN+rVV10, 2 runs (36 to 60 atoms): 317 to 475 s each on 16 vCPUs (AMD EPYC).", "a film's HSE06 single point in VASP, after one in r²SCAN+rVV10, 2 runs (36 to 60 atoms): 1,336 to 2,253 s each on 32 vCPUs (Intel Xeon).", "a crystal's single points in VASP, in r²SCAN+rVV10, r²SCAN, PBEsol and the LDA, with Bader's charges by critic2, 2 runs (12 atoms): 239 to 288 s each on 8 vCPUs (AMD EPYC).", "a crystal's one-shot HSE06 single point in VASP, after one in r²SCAN+rVV10, 3 runs (12 atoms): 135 to 173 s each on 8 vCPUs (AMD EPYC).", "a crystal's HSE06 single point in VASP, after one in r²SCAN+rVV10 (12 atoms): 555 s on 16 vCPUs (AMD EPYC).", "a crystal's HSE06 single point in VASP, after one in r²SCAN+rVV10, 2 runs (12 atoms): 583 to 947 s each on 32 vCPUs (AMD EPYC).", "a crystal's r²SCAN+rVV10 relaxation in VASP, with steps from PET-MAD, 3 runs (12 to 24 atoms): 415 to 482 s each on 16 vCPUs (AMD EPYC).", "a crystal's single points in VASP, in r²SCAN+rVV10, r²SCAN, PBEsol and the LDA, with Bader's charges by critic2 (12 atoms): 176 s on 16 vCPUs (AMD EPYC).", "a molecule's r²SCAN+rVV10 relaxation in VASP, and its single points in the other functionals (3 atoms): 457 s on 16 vCPUs (AMD EPYC)."]}